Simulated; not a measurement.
{"material": "amorphous Ge₃₅Te₄₆Se₁₉", "nominal_atomic_percent": {"Ge": 35.0, "Se": 19.0, "Te": 46.0}, "how_its_cells_were_made": "A learned potential (a NEP) cooled 6 melts of about 100 atoms (starting temperature 1200 K) at 0.7 K/ps, under 0.3 GPa, and another, PET-MAD, annealed them. VASP, in r²SCAN+rVV10 without spin, then relaxed each glass's atoms and volume at 0 K. The melts were cooled under a load, which was chosen to bring six trial glasses near their measured densities. So fast a quench leaves more disorder than a real glass has, and the composition may really crystallise or unmix.", "cell": "Number 2 of 6. One cell's values scatter about the glass's.", "atoms_in_the_cell": {"Ge": 35, "Se": 19, "Te": 46}, "structure": {"method": "A learned potential's quench, last relaxed in r²SCAN+rVV10 by our DFT code.", "cubic_cell_side_angstrom": 14.939, "positions_angstrom": {"Ge": [[6.83, 4.27, 8.42], [0.34, 7.35, 13.87], [2.95, 12.63, 14.92], [5.41, 14.69, 13.37], [10.65, 6.58, 2.5], [9.41, 14.82, 0.42], [10.01, 2.85, 2.2], [9.32, 6.95, 6.67], [8.69, 7.71, 14.21], [13.15, 8.67, 11.48], [8.71, 11.37, 12.97], [8.26, 4.63, 12.52], [4.54, 10.31, 2.67], [14.3, 0.81, 6.64], [4.06, 11.44, 11.45], [0.69, 11.0, 2.73], [12.78, 1.24, 14.71], [5.97, 1.3, 10.0], [3.46, 13.4, 4.32], [6.98, 7.45, 3.47], [1.15, 1.09, 13.5], [1.61, 3.51, 5.1], [11.79, 13.78, 8.09], [12.87, 4.61, 4.4], [3.65, 11.66, 6.11], [13.15, 2.09, 8.5], [12.9, 9.44, 0.78], [12.42, 0.29, 11.53], [10.05, 11.08, 9.74], [6.21, 14.54, 6.27], [1.6, 5.59, 7.6], [2.31, 7.63, 10.66], [7.96, 7.53, 10.09], [1.17, 9.92, 13.11], [0.21, 12.39, 7.43]], "Se": [[14.65, 2.06, 4.65], [10.0, 12.3, 7.65], [13.51, 11.54, 1.77], [1.95, 12.37, 12.48], [11.04, 0.97, 8.95], [7.16, 1.04, 7.91], [2.09, 10.99, 7.84], [9.98, 5.54, 13.8], [9.87, 9.17, 12.66], [11.02, 1.62, 13.17], [6.76, 6.74, 8.2], [0.93, 5.82, 5.32], [10.44, 12.55, 11.49], [0.48, 9.32, 10.65], [12.52, 14.35, 5.89], [3.02, 7.39, 8.38], [1.32, 14.49, 7.1], [4.1, 9.61, 4.93], [4.28, 0.53, 5.18]], "Te": [[1.92, 5.17, 11.41], [12.55, 4.44, 7.48], [7.69, 0.74, 2.54], [14.18, 14.18, 13.68], [13.9, 2.59, 10.97], [6.62, 6.65, 12.21], [13.53, 11.2, 5.72], [8.55, 4.35, 6.03], [5.4, 11.92, 13.83], [10.67, 2.92, 4.87], [3.87, 8.81, 12.38], [11.87, 9.21, 9.24], [5.37, 3.81, 3.83], [2.21, 5.41, 14.11], [8.37, 14.31, 4.83], [10.35, 6.49, 9.91], [2.86, 3.28, 2.82], [8.26, 8.92, 5.06], [9.89, 12.22, 0.36], [10.42, 8.99, 1.45], [2.43, 9.82, 1.13], [8.05, 0.84, 11.59], [6.24, 8.84, 1.37], [0.33, 9.4, 4.77], [12.18, 4.66, 1.59], [9.11, 3.97, 10.08], [5.65, 12.39, 7.57], [1.66, 1.39, 10.94], [8.26, 5.5, 2.27], [7.66, 10.04, 9.52], [14.44, 7.51, 1.46], [13.72, 12.87, 9.61], [4.96, 3.65, 10.33], [14.7, 3.06, 14.66], [13.18, 10.53, 13.31], [14.35, 5.75, 9.07], [4.14, 14.59, 10.93], [1.13, 13.56, 3.21], [7.1, 2.48, 13.55], [5.26, 12.8, 2.54], [3.31, 0.66, 14.86], [4.97, 6.35, 4.73], [11.6, 0.55, 2.01], [13.13, 6.34, 12.56], [2.85, 3.25, 7.39], [11.6, 7.01, 4.88]]}}, "density": {"method": "The volume that VASP's r²SCAN+rVV10 gave after the learned potential's quench.", "known_error": "It was about 4% under the measured density in 32 chalcogenide glasses and films.", "g_per_cm3": 4.94}, "thermal_conductivity": {"method": "Calculated by the harmonic theory of Allen and Feldman, in r²SCAN+rVV10 without spin, by our plane-wave PAW DFT code. That relaxed the cell's atoms again at its volume, to 0.003 eV/Å, and found its force constants by perturbation theory, at 300 eV and Γ. They were interpolated to 4×4×4 wavevectors, with the long-ranged forces of the Born charges. A mode's diffusivity sums its couplings to the others by the heat flux, and we gave that sum's delta function a Gaussian's standard deviation of 0.32 meV, which is four spacings of the lower half of the modes. The modes have Bose–Einstein statistics, and the structure is frozen at every temperature. Anharmonicity, the long free paths of sound waves, any electrons' heat and a film's interfaces are left out.", "known_error": "It usually reads low, and it failed its check on changes. For about 35 chalcogenide glasses and films at room temperature, it gave a median of about 0.75 of the measured value, and 0.6 to 1.15 for eight in ten. Most bulk selenides read about 0.7, as did Ge₂Sb₂Te₅, the best-measured film, while one laboratory's films and two Te-rich glasses mostly read high. It followed the changes among bulk Ge–Ga–Se glasses, but among like tellurides it did worse than assuming none. Other temperatures are unchecked, and many such glasses soften or crystallise below 600 K.", "at_300_k_w_per_m_k": 0.123, "along_x_y_and_z_at_300_k_w_per_m_k": [0.116, 0.133, 0.121], "by_temperature_w_per_m_k": {"100 K": 0.115, "150 K": 0.12, "200 K": 0.122, "250 K": 0.123, "300 K": 0.123, "400 K": 0.124, "500 K": 0.124, "600 K": 0.124}}, "dielectric_response": {"method": "Perturbation theory in r²SCAN+rVV10 by our DFT code, on one shifted k-point, with the ions' part from the harmonic modes at Γ. One soft mode can dominate that part in a cell.", "known_error": "These weren't checked against measurements, and defect levels in a quenched cell's gap can inflate them. In 99 chalcogenide cells the electronic constant was a median 6% above that of a method in VASP, and the static one 9%. In this cell, the program warned that the k-points may be too few for this response.", "electronic_dielectric_constant": 12.5, "static_dielectric_constant": 20.4, "mean_born_charges_e": {"Ge": 2.16, "Se": -1.88, "Te": -0.87}}, "run_times": ["r²SCAN+rVV10 relaxation, perturbation theory with a field and Allen–Feldman sums in our DFT code (100 atoms): 3,335 s on 16 vCPUs (Intel Xeon)."]}